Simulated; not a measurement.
{"formula": "BaZrO3", "space_group": "Pm-3m", "property": "the optical frequencies, with the atoms that move in each", "method": {"name": "lattice dynamics at Γ, starting from the crystal as relaxed in revTPSS", "program": "VASP 6.6.1", "run_in": "revTPSS", "as_run": ["VASP calculated the vibrations at Γ from displacements in revTPSS, for the relaxed crystal."], "in_general": "The harmonic frequencies at the zone centre of the primitive cell are calculated in the ground state's own method and magnetic order, for a metal or an insulator. They leave out the longitudinal shift, anharmonicity and the rest of the zone, so they can't show that a crystal is stable. Against 15 or more crystals' measurements, r²SCAN's and HSE06's highest frequency was typically 2 or 3% off, more if soft. Our DFT code gives the force constants, or VASP the forces on displaced atoms, from which our own scripts take them. The scripts impose the crystal's symmetry and the acoustic sum rule, and find the modes."}, "notes": ["VASP calculated the vibrations at Γ from displacements in revTPSS, for the relaxed crystal."], "structure": {"cell": {"a": 4.208}, "sites": [["Ba", "1a", 0, 0, 0], ["Zr", "1b", 0.5, 0.5, 0.5], ["O", "3c", 0, 0.5, 0.5]], "relaxed_in": "revTPSS", "starting_structure": "a measured one from the Crystallography Open Database"}, "values": {"lowest_optical_vibration_at_Γ_in_cm⁻¹": 101, "highest_vibration_at_Γ_without_the_longitudinal_shift_in_cm⁻¹": 503}, "notes_on_the_results": {"notes": ["Optical vibrations at Γ in cm⁻¹, each with the element that has the largest share of its kinetic energy: 101 (×3, 44% Ba), 186 (×3, 100% O), 194 (×3, 53% Zr), 503 (×3, 98% O). In a polar crystal these are the transverse frequencies.", "Each element's frequency in cm⁻¹, if one of its atoms moved in every primitive cell, all in step, with the other atoms held, as a root mean square over sites and directions: Ba 84, Zr 161 and O 318. The root mean square of all the frequencies at Γ, with the three acoustic ones as zero, is 259 cm⁻¹."]}, "run_times": {"this_calculation": ["VASP, revTPSS forces in one displaced cell for Γ phonons, 8 runs (5 atoms, 128 k-points): 27 to 40 s each on 16 vCPUs, summing to 4.7 min."]}}